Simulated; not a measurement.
{"formula": "BaSrLaWO6", "space_group": "P-1", "property": "band gap", "method": {"name": "HSE06, without phonons or spin–orbit coupling", "program": "dft", "known_error": "In our one test on a magnet of a 4d or 5d metal HSE06's gap was about 2 eV wider than the measured one, and in 44 magnetic insulators of 3d metals it missed by 0.7 eV on average."}, "notes": ["The least direct gap is taken within one spin.", "Spin–orbit coupling, which is left out, may change this gap.", "An atomic sphere holds only a third to three quarters of a 4d or 5d ion's spin.", "Coordinates of k are in the reciprocal axes of the conventional cell.", "The remaining notes are on the crystal's structure and ground state.", "The gap in r²SCAN+U may be too narrow, but a U on Mo or W can also open a gap in a crystal that is really a metal.", "The magnetic orders were compared without spin–orbit coupling, which is strong on W, and can change which is lowest.", "r²SCAN+U can choose the wrong magnetic order, or give one to a crystal that really has none.", "A U can give moments to a compound with one d electron that really has none, as it does the metal SrVO₃, and VO₂, whose ions really pair."], "caution": "Some of these results are doubtful; see the notes after them.", "structure": {"cell": {"a": 5.998, "b": 6.035, "c": 8.593, "alpha": 90.15, "beta": 89.69, "gamma": 89.9}, "sites": [["Ba", "2i", 0.0035, 0.528, 0.7523], ["Sr", "2i", 0.4968, 0.0356, 0.7474], ["La", "1a", 0, 0, 0], ["La", "1h", 0.5, 0.5, 0.5], ["W", "1b", 0, 0, 0.5], ["W", "1e", 0.5, 0.5, 0], ["O", "2i", 0.0833, 0.0021, 0.2705], ["O", "2i", 0.1787, 0.2607, 0.5322], ["O", "2i", 0.2283, 0.3102, 0.9703], ["O", "2i", 0.2748, 0.8159, 0.5455], ["O", "2i", 0.3284, 0.7641, 0.9533], ["O", "2i", 0.4399, 0.5431, 0.2298]], "relaxed_in": "r²SCAN+U (U = 3 eV on W)", "starting_structure": "a calculated one from the Materials Project"}, "values": {"band_gap_eV": 1.12, "gap_type": "indirect", "valence_top_at": "zone-boundary point k = (0, 0.5, −0.5)", "conduction_bottom_at": "Γ", "least_direct_gap_eV": 1.26, "least_direct_gap_at": "zone-boundary point k = (0, 0, 0.5)", "band_gap_with_spin_orbit_eV": null, "sizes_of_the_largest_moments_within_atomic_spheres_μB": {"W": 0.42}}, "ground_state": {"method": "r²SCAN+U", "program": "dft", "energy_above_hull_meV_per_atom": 78, "band_gap_eV": 1.27, "band_gap_with_spin_orbit_eV": 1.26, "magnetic_order": "ferromagnetic", "kind_of_order_is_decided_in_this_method": false}, "notes_on_the_results": {"notes": ["Both edges belong to the majority spin.", "HSE06 can hold up moments and open a false gap in a compound of a 4d or 5d metal that is really a metal, as many ruthenates and molybdates are.", "HSE06 with spin–orbit coupling isn't set up here for magnets. The change that the coupling makes in r²SCAN+U would leave a gap of 1.12 eV, but what it does to this partly filled shell there needn't hold in HSE06.", "The remaining notes are on the crystal's structure and ground state.", "The lowest calculated mixture of competing phases rests on the fitted energy of W, with which that metal's compounds are usually off by 0.1 eV for each of its atoms, and seldom by over 0.3. Alloys and other metal-rich compounds of W are left out in r²SCAN+U, and one of them might lower the mixture.", "The magnetic order is undecided, since the lowest states are too close to rank with confidence.", "The gap depends on the order: in r²SCAN+U and on the same k-points, another state, with opposed spins and no net moment, has a gap that is 0.19 eV wider."]}, "run_times": {"this_property": ["HSE06 single point with band energies, 2 runs (20 atoms, 24 k-points, bands at 6 k-points, spin-polarised): 71 to 76 s each on 16 vCPUs (AMD EPYC).", "PBEsol+U single point (20 atoms, 8 k-points, spin-polarised): 12 s on 4 vCPUs (AMD EPYC).", "PBEsol+U search for the lowest filling of the orbitals (20 atoms, 8 k-points, spin-polarised, light settings): 2.3 min on 4 vCPUs (Intel Xeon Platinum 8375C).", "PBEsol+U single point (20 atoms, 8 k-points, spin-polarised): 17 s on 4 vCPUs (Intel Xeon Platinum 8488C).", "Together these used 50 vCPU-minutes."]}}